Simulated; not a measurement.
{"formula": "K2UO2F4", "space_group": "C2/m", "property": "effective masses", "method": {"name": "r²SCAN without spin–orbit coupling or phonons, as the bare bands' conductivity masses, averaged over each edge's carriers at 300 K", "program": "Our DFT code and BoltzTraP2 26.3.1"}, "notes": ["A carrier's mass is the harmonic mean over directions.", "The distance to the next band is the least at one k-point, among the states within 0.1 eV of the edge.", "A density-of-states mass gives the effective density of states at 300 K, and can lie under the conductivity mass where a band isn't parabolic.", "Values are capped at 50 mₑ. A heavier mass is only rough, and the interpolation's noise can make it far too light.", "In reality an actinide's 5f bands are much changed by spin–orbit coupling and by correlation, which are left out, so the figures for any edge that is made of them are only a rough guide.", "Coordinates of k are in the reciprocal axes of the conventional cell.", "The remaining notes are on the crystal's structure and ground state.", "Where empty 5f levels set the gap, that in r²SCAN can be far narrower than a hybrid functional's, and we haven't tested it against measurement.", "With spin–orbit coupling a gap in r²SCAN is usually too narrow, so it needn't be nearer the real one than the gap without."], "caution": "Some of these results are doubtful; see the notes after them.", "structure": {"cell": {"a": 10.394, "b": 6.313, "c": 4.538, "beta": 92.82}, "sites": [["K", "4i", 0.3392, 0, 0.6831], ["U", "2a", 0, 0, 0], ["O", "4i", 0.1258, 0, 0.2905], ["F", "8j", 0.1032, 0.2649, 0.8006]], "relaxed_in": "r²SCAN", "starting_structure": "a calculated one from the Alexandria database"}, "values": {"electron_mass_mₑ": "over 50", "electron_masses_by_direction_mₑ": {"along c": 26, "along b": "over 50", "normal to the bc plane": "over 50"}, "electron_density_of_states_mass_mₑ": 35, "effective_density_of_conduction_states_at_300_K_per_cm3": 5.2e+21, "conduction_bottom_at": "zone-boundary point k = (1, 0, −0.5)", "distance_to_the_next_conduction_band_eV": 0.28, "hole_mass_mₑ": "over 50", "hole_masses_by_direction_mₑ": {"at 13° from [101]": "over 50", "along b": "over 50", "at 29° from [10−1]": "over 50"}, "hole_density_of_states_mass_mₑ": 36, "effective_density_of_valence_states_at_300_K_per_cm3": 5.4e+21, "valence_top_at": "zone-boundary point k = (0.5, 0.5, −0.5)", "distance_to_the_next_valence_band_eV": 0.72}, "ground_state": {"method": "r²SCAN", "program": "our DFT code", "energy_above_hull_meV_per_atom": 28, "magnetic_order": "none"}, "repeats": [{"of": "a calculation of effective masses", "report": ["Carrier masses, on the structure that our DFT code relaxed, by BoltzTraP2 on VASP's bands in r²SCAN without spin–orbit coupling, whose gap is 2.96 eV. They are averaged over the carriers in all of a band edge's valleys at 300 K, with one relaxation time. Below, k is in the reciprocal axes of the conventional cell.", "Electrons, whose edge lies at the zone-boundary point k = (1, 0, −0.5): 25.6 mₑ along c, 3100 along b and 7900 normal to the bc plane, with a harmonic mean of 76. Their band comes within 0.02 eV of that edge at the zone-boundary point k = (0.5, 0.5, −0.5), where the gap counts as direct. Their density-of-states mass, with all bands and valleys, is 35.3 mₑ. At the edge's own wavevector, the next band lies 0.38 eV higher. Among the states within 0.1 eV of the edge, that vertical distance falls to about 0.30 eV.", "Holes, whose edge lies at the zone-boundary point k = (0.5, 0.5, −0.5): 65 mₑ at 13° from [101], 68 along b and 130 at 30° from [10−1], with a harmonic mean of 80. Their density-of-states mass, with all bands and valleys, is 35.7 mₑ. At the edge's own wavevector, the next band lies 0.99 eV lower. Among the states within 0.1 eV of the edge, that vertical distance falls to about 0.72 eV.", "A mass over 50 mₑ is only rough, and the interpolation's noise can make it far too light.", "Each run chooses its own uniform k-mesh, which here has 336 points, so part of any difference from another run may be the mesh's.", "A check of the slopes at some points suggests that the interpolation makes the holes about 8% too heavy.", "In reality an actinide's 5f bands are much changed by spin–orbit coupling and by correlation, which are left out, so the figures for any edge that is made of them are only a rough guide."], "run_times": {"this_calculation": ["BoltzTraP2, band interpolation and Boltzmann transport (9 atoms, 3 bands, 97 irreducible k-points): 3 s on 4 vCPUs (AMD EPYC)."]}}], "notes_on_the_results": {"notes": ["The conduction band comes within 0.02 eV of its bottom at the zone-boundary point k = (0.5, 0.5, −0.5) too.", "Electrons, whose edge lies at the zone-boundary point k = (1, 0, −0.5): 26.0 mₑ along c, 3100 along b and 8000 normal to the bc plane, with a harmonic mean of 77. Their band comes within 0.02 eV of that edge at the zone-boundary point k = (0.5, 0.5, −0.5), where the gap counts as direct. Their density-of-states mass, with all bands and valleys, is 35.2 mₑ. At the edge's own wavevector, the next band lies 0.36 eV higher. Among the states within 0.1 eV of the edge, that vertical distance falls to about 0.28 eV.", "Holes, whose edge lies at the zone-boundary point k = (0.5, 0.5, −0.5): 66 mₑ at 13° from [101], 67 along b and 140 at 29° from [10−1], with a harmonic mean of 80. Their density-of-states mass, with all bands and valleys, is 36.0 mₑ. At the edge's own wavevector, the next band lies 1.00 eV lower. Among the states within 0.1 eV of the edge, that vertical distance falls to about 0.72 eV."], "on_the_method": {"known_error": "We have no test on bands as narrow as its electrons' and holes', whose masses depend strongly on the functional, and whose real carriers often hop as small polarons."}}, "run_times": {"this_property": ["Our DFT code, r²SCAN single point with band energies, 2 runs (9 atoms, 60 k-points): 10 s (bands at 40 k-points) and 15 s (bands at 97 k-points) on 4 vCPUs (Intel Xeon).", "Our DFT code, r²SCAN single point with band energies, 2 runs (9 atoms, 60 k-points, bands at 320 k-points): 8 to 15 s each on 16 vCPUs.", "BoltzTraP2, band interpolation and Boltzmann transport (9 atoms, 3 bands, 97 irreducible k-points): 3 s on 4 vCPUs (AMD EPYC).", "Together these used 8.0 vCPU-minutes."]}}